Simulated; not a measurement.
{"formula": "Y11Fe4Ga9", "space_group": "Cmmm", "property": "relaxed structure and formation energy", "method": {"name": "r²SCAN", "program": "dft", "known_error": "On magnetic metals in our tests, it missed measured formation enthalpies by 0.08 eV per atom and volumes by 2% on average. Its competing phases and elements may have used any of our builds. Put on one zero, their energies agreed within 0.13 meV per atom in nine of ten, but about one magnetic run in fifty ended in another state."}, "notes": ["The hull is built from a list of measured and predicted phases of these elements, in the same method. Most of those were relaxed by a learned potential and then loosely by DFT, which in a few left the potential's cell as it was.", "In our tests the cohesive energies of 22 transition metals missed by 0.4 eV per atom on average, and a compound carries its elements' errors in proportion.", "The states at the Fermi level are averaged over about 0.1 eV.", "A label such as Y1 counts that element's sites, in the structure's order.", "The formation energy is relative to hcp Y (ferromagnetic in r²SCAN, unlike the real metal; the moments lower that metal by about 40 meV per Y atom), ferromagnetic bcc Fe and α-Ga.", "Our list of phases has no other structure of this formula, so none was compared.", "r²SCAN puts the magnetic metals Cr, Fe and Co too low in energy beside many of their compounds, so one that has been made can seem unstable, most of all where that element is among its competing phases. In our tests, the formation energies of CoSb, Co₂P, Zr₂Co, HfCo₂, FeGe, FeSi and Cr₃Si lay about 0.1 to 0.2 eV per atom above measured ones, but those of Pt's alloys with Cr or Fe (CrPt₃, FePt, FePt₃ and Fe₃Pt) lay about as far below.", "r²SCAN can give a metal moments that are too large, or that the real one lacks, and can choose the wrong order."], "values": {"formation_energy_eV_per_atom": -0.408, "energy_above_hull_meV_per_atom": 183, "cohesive_energy_eV_per_atom": 4.14, "band_gap_eV": 0.0, "states_at_fermi_level_per_eV_per_atom": 0.45, "unenhanced_sommerfeld_coefficient_mJ_per_K2_per_mol_of_atoms": 1.06, "density_g_per_cm3": 5.92, "volume_Å3_per_atom": 21.37, "magnetic_order": "antiferromagnetic", "kind_of_order_is_decided_in_this_method": true, "net_moment_μB_per_formula_unit": 0.0, "dimensions_of_bonding": 3, "is_polar": false, "nearest_neighbours_Å": {"Fe–Ga": 2.79, "Y–Fe": 2.79, "Y–Ga": 3.03}, "neighbours": {"Y1": "8 Ga at 3.10 Å and 4 Y (2 at 3.47 and 2 at 3.68 Å)", "Y2 and Y4": "4 Fe at 2.80 to 2.81 Å, 6 Ga at 3.10 to 3.28 Å and 4 Y at 3.55 to 3.68 Å", "Y3": "8 Ga (4 at 3.09 and 4 at 3.41 Å) and 5 Y (2 at 3.32, 1 at 3.47 and 2 at 3.68 Å)", "Y5": "2 Fe at 2.79 Å, 6 Ga (2 at 3.03, 2 at 3.05 and 2 at 3.35 Å) and 6 Y at 3.29 to 3.68 Å", "Fe": "6 Y (2 at 2.79, 2 at 2.80 and 2 at 2.81 Å) and 3 Ga (1 at 2.79 and 2 at 2.83 Å)", "Ga1": "4 Fe at 2.83 Å and 8 Y (4 at 3.23 and 4 at 3.28 Å)", "Ga2 and Ga3": "1 Fe at 2.79 to 2.83 Å, 1 Ga at 2.82 to 2.88 Å and 8 Y at 3.03 to 3.41 Å"}, "shortest_distances_of_other_pairs_Å": {"Fe–Fe": 3.68}, "lowest_mixture_of_other_formulas": [{"formula": "YGa", "space_group": "Cmcm", "share_of_atoms": 0.417, "formation_energy_eV_per_atom": -0.764, "structure_is_from": "the Materials Project"}, {"formula": "Y3Ga2", "space_group": "I4/mcm", "share_of_atoms": 0.417, "formation_energy_eV_per_atom": -0.653, "structure_is_from": "the Materials Project"}, {"formula": "Fe", "share_of_atoms": 0.167}], "energy_above_that_mixture_meV_per_atom": 183}, "structure": {"cell": {"a": 13.646, "b": 20.437, "c": 3.679}, "sites": [["Y", "2a", 0, 0, 0], ["Y", "4g", 0.3007, 0, 0], ["Y", "4i", 0, 0.1697, 0], ["Y", "4i", 0, 0.3702, 0], ["Y", "8p", 0.2437, 0.1696, 0], ["Fe", "8q", 0.1476, 0.4025, 0.5], ["Ga", "2c", 0.5, 0, 0.5], ["Ga", "8q", 0.1033, 0.2694, 0.5], ["Ga", "8q", 0.1494, 0.0704, 0.5]], "relaxed_in": "r²SCAN", "before_relaxation": {"source": "a guess, made by putting other elements into a known structure and scaling its cell", "space_group": "Cmmm", "cell": {"a": 13.878, "b": 20.755, "c": 3.578}, "sites": [["Y", "2a", 0, 0, 0], ["Y", "4g", 0.3117, 0, 0], ["Y", "4i", 0, 0.166, 0], ["Y", "4i", 0, 0.3755, 0], ["Y", "8p", 0.2439, 0.1701, 0], ["Fe", "8q", 0.1552, 0.3981, 0.5], ["Ga", "2c", 0.5, 0, 0.5], ["Ga", "8q", 0.1007, 0.2697, 0.5], ["Ga", "8q", 0.1529, 0.0682, 0.5]]}}, "notes_on_the_results": {"notes": ["DFT reaches this structure both by itself and after a learned potential has taken the relaxation's first steps. No distortion of lower symmetry was looked for, except any that an order of spins or orbitals brings, so the crystal may be unstable against one."]}, "run_times": {"relaxation_and_ground_state": ["The learned potential PET-OMat, first guess at the structure, which DFT may not use (24 atoms): 7 s on 4 vCPUs (Intel Xeon).", "r²SCAN single point, 2 runs (24 atoms, spin-polarised): 52 s (24 k-points) and 63 s (20 k-points) on 4 vCPUs (Intel Xeon).", "r²SCAN single point, 27 runs: from 6 s (24 atoms, 108 k-points, light settings) to 2.6 min (48 atoms, 84 k-points, spin-polarised) on 16 vCPUs, summing to 29 min.", "r²SCAN relaxation, 3 runs (24 atoms, spin-polarised): from 31 s (168 k-points, 3 steps) to 1.7 min (90 k-points, 5 steps) on 16 vCPUs, summing to 2.9 min.", "r²SCAN single point with band energies (48 atoms, 84 k-points, bands at 72 k-points, spin-polarised): 93 s on 16 vCPUs (AMD EPYC).", "Together these used 9.1 vCPU-hours."]}}